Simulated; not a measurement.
{"formula": "CsLuMnS3", "space_group": "Cmcm", "property": "magnetic ground state among collinear orders", "method": {"name": "r²SCAN+rVV10", "program": "dft", "known_error": "On insulators without a U in our tests, it told rightly whether a magnet has a net moment or is an antiferromagnet in 124 of 135, missed measured ordered moments by 0.4 μB on average, and gave an order to 9 of 22 that really have none. Its competing phases and elements may have used any of our builds. Put on one zero, their energies agreed within 0.13 meV per atom in nine of ten, but about one magnetic run in fifty ended in another state."}, "notes": ["The moments are spins alone, and a site's is that within a sphere whose radius is about 0.4 of its atom's shortest bond.", "A label such as S2 counts that element's sites, in the structure's order.", "Without a U, the gap in r²SCAN+rVV10 of a compound with moments on an open d shell can be several times too narrow."], "caution": "Some of these results are doubtful; see the notes after them.", "values": {"magnetic_order": "antiferromagnetic", "kind_of_order_is_decided_in_this_method": true, "net_moment_μB_per_formula_unit": 0.0, "site_moments_μB": {"Mn": [3.97, -3.97], "S2": [0.04, -0.04]}, "list_of_orders": [{"order": "the ground state's order (spins opposed in all of the Mn–Mn pairs at 3.98 Å, none at 5.39 Å and half at 7.89 Å)", "energy_meV_per_magnetic_atom": -94}, {"order": "spins opposed in all of the Mn–Mn pairs at 3.98 Å, half at 5.39 Å and half at 7.89 Å", "energy_meV_per_magnetic_atom": -83}, {"order": "spins opposed in all of the Mn–Mn pairs at 3.98 Å, all at 5.39 Å and half at 7.89 Å", "energy_meV_per_magnetic_atom": -72}, {"order": "spins opposed in none of the Mn–Mn pairs at 3.98 Å, all at 5.39 Å and none at 7.89 Å", "energy_meV_per_magnetic_atom": -46}, {"order": "parallel spins", "energy_meV_per_magnetic_atom": 0}]}, "structure": {"cell": {"a": 3.949, "b": 15.287, "c": 10.434}, "sites": [["Cs", "4c", 0, 0.2627, 0.25], ["Lu", "4a", 0, 0, 0], ["Mn", "4c", 0, 0.5415, 0.25], ["S", "4c", 0, 0.9516, 0.25], ["S", "8f", 0, 0.3853, 0.5526]], "relaxed_in": "r²SCAN+rVV10", "starting_structure": "a calculated one, made by putting other elements into a structure from the Materials Project or the Crystallography Open Database and relaxing it with the learned potential PET-OMat"}, "ground_state": {"method": "r²SCAN+rVV10", "program": "dft", "energy_above_hull_meV_per_atom": 3}, "notes_on_the_results": {"notes": ["By their coarse meshes of k-points, the list's energies can be several meV off.", "Spins are opposed in all of the Mn–Mn pairs at 3.95 Å and in none at 5.37 Å. The spins form alternating (110) layers, 3.8 Å apart.", "This is the lowest state found from nine collinear starts. The list's distances and energies, per Mn, are from rougher runs with fewer k-points, on the structure relaxed from parallel spins. With the two compared states relaxed and with the full k-points, this state lies 99 meV per Mn below parallel spins. The list leaves out further states, from −46 up."]}}